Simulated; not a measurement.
{"formula": "Co2S3", "space_group": "R-3c", "property": "orbital make-up of the electronic states", "method": {"name": "r²SCAN, with Löwdin's projections of the states", "program": "our DFT code", "known_error": "In our tests on 61 crystals, our DFT code and VASP agreed within 0.05 eV on a centre and 1 point on a share nine times in ten, but another choice of orbitals often changes a share by 10 to 60% of itself, and typically moves a centre by 0.1 eV, or by 0.3 for an early metal's d and 0.7 for a metal's p."}, "notes": ["Our DFT code projects the states on free atoms' orbitals, made orthogonal by Löwdin's method, and our own script averages over energy, so counts and shares are approximate.", "A shell's centre is the mean energy of the middle 80% of its filled states, over all its element's atoms, and its marks are the means around their 10% and 90% points. Its count includes its share of the bonds, so a formally empty shell has one too.", "Energies are from the valence-band top, and states are counted down to −12 eV, or −17 for S 3p. A shell may have gaps between its marks, so its centre is a mean and needn't be a level. Weight in a distant band can pull a mark far out, and the centre too.", "The shares of the highest filled and the lowest empty state are means over any states that are degenerate with them. Those within 0.3 eV can differ, since a flatter band nearby can outweigh that state.", "The rest of the states lies in shells that aren't named, such as most elements' outer s, or in no orbital, as between the atoms. Most metals' empty p shells aren't projected on, so their neighbours' counts and shares take in part of that weight."], "caution": "The crystal's structure or ground state is in some doubt; see the notes after the results.", "structure": {"cell": {"a": 5.664, "c": 15.065}, "sites": [["Co", "12c", 0, 0, 0.1509], ["S", "18e", 0.303, 0, 0.25]], "relaxed_in": "r²SCAN", "starting_structure": "a calculated one from the Materials Project"}, "values": {"filled_shells": {"Co 3d": {"electrons_per_atom": 7.7, "centre_eV": -2.48, "lower_mark_eV": -5.1, "upper_mark_eV": -1.2}, "S 3p": {"electrons_per_atom": 4.5, "centre_eV": -4.56, "lower_mark_eV": -7.1, "upper_mark_eV": -1.5}}, "shares_within_0.3_eV_of_the_valence_band_top_percent": {"S 3p": 71, "Co 3d": 23, "the rest": 6}, "shares_within_0.3_eV_of_the_conduction_band_bottom_percent": {"Co 3d": 68, "S 3p": 24, "the rest": 8}, "shares_of_the_highest_filled_state_percent": {"S 3p": 83, "Co 3d": 12, "the rest": 5}, "shares_of_the_lowest_empty_state_percent": {"Co 3d": 80, "S 3p": 10, "the rest": 10}}, "ground_state": {"method": "r²SCAN", "program": "our DFT code", "energy_above_hull_meV_per_atom": 23, "magnetic_order": "none"}, "notes_on_the_results": {"notes": ["The remaining notes are on the crystal's structure and ground state.", "Learned potentials relaxed some other structures of this formula and put them higher, and DFT didn't calculate them, so one may still be lower.", "In r²SCAN, a gap as narrow as this crystal's is often half the real one, or less."]}, "run_times": {"this_property": ["Our DFT code, r²SCAN single point with density of states (10 atoms, 8×8×8 k-mesh, 12×12×12 k-mesh for the density of states): 12 s on 16 vCPUs (AMD EPYC)."]}}